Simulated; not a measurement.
{"formula": "CoAl2", "space_group": "P-62m", "property": "plasma frequency and Fermi velocity", "method": {"name": "r²SCAN", "program": "The DFT code and BoltzTraP2 26.3.1", "known_error": "In our tests on 28 metals, its plasma frequencies missed the measured ones by 13% in the median and were mostly too high, most of all in the magnets Fe and FeSn, at 1.7 and 2.6 times the measured."}, "notes": ["BoltzTraP2 interpolated the bands from 168 irreducible k-points. The sums over the Fermi surface are at 300 K, without spin–orbit coupling. The plasma frequency is Drude's, unscreened. All electrons are taken to have one mean free path λ, which isn't calculated. Correlations that make electrons heavier are left out.", "The remaining notes are on the crystal's structure and ground state.", "r²SCAN puts the magnetic metals Cr, Fe and Co too low in energy beside many of their compounds, so one that has been made can seem unstable, most of all where that element is among its competing phases."], "caution": "The crystal's structure or ground state is in some doubt; see the notes after the results.", "values": {"plasma_frequency_eV": 3.99, "rms_fermi_velocity_1e5_m_per_s": 5.03, "resistivity_times_mean_free_path_1e-16_ohm_m2": 17.3, "lowest_plasma_frequency_eV": 3.09, "highest_plasma_frequency_eV": 4.38, "resistivity_times_mean_free_path_along_best_axis_1e-16_ohm_m2": 15.2, "resistivity_times_mean_free_path_along_worst_axis_1e-16_ohm_m2": 24.1}, "structure": {"cell": {"a": 6.863, "c": 2.813}, "sites": [["Co", "1a", 0, 0, 0], ["Co", "2d", "1/3", "2/3", 0.5], ["Al", "3f", 0.3782, 0, 0], ["Al", "3g", 0.7196, 0, 0.5]], "relaxed_in": "r²SCAN", "starting_structure": "a calculated one from the Alexandria database"}, "ground_state": {"method": "r²SCAN", "program": "dft", "energy_above_hull_meV_per_atom": 106, "magnetic_order": "none"}, "notes_on_the_results": {"notes": ["The plasma frequency is 4.38 eV in the ab plane and 3.09 along c, with a root mean square of 3.99. On their own k-mesh, these sums have 0.31 states per eV and atom at the Fermi level.", "The resistivity times λ is 15.2 × 10⁻¹⁶ Ω m² in the ab plane and 24.1 along c, with a harmonic mean of 17.3.", "The remaining notes are on the crystal's structure and ground state.", "Another structure of this formula, one from Alexandria in space group Fd-3m, lies 60 meV per atom below the crystal."]}, "run_times": {"this_property": ["r²SCAN single point with band energies, 2 runs (9 atoms, 504 k-points): 25 s (bands at 72 k-points) and 28 s (bands at 168 k-points) on 4 vCPUs (Intel Xeon).", "r²SCAN single point with band energies (9 atoms, 504 k-points, bands at 320 k-points): 25 s on 16 vCPUs (Intel Xeon).", "BoltzTraP2, band interpolation and Boltzmann transport, 2 runs (9 atoms, 5 bands): 7 s (72 irreducible k-points) and 7 s (168 irreducible k-points) on 4 vCPUs (AMD EPYC).", "Together these used 11 vCPU-minutes."]}}